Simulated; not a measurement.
{"formula": "Mg2SnSiN4", "space_group": "I-42m", "property": "effective masses", "method": {"name": "r²SCAN without spin–orbit coupling or phonons, as the bare bands' conductivity masses, averaged over each edge's carriers at 300 K", "program": "The DFT code and BoltzTraP2 26.3.1", "known_error": "In our tests against HSE06 with spin–orbit coupling, r²SCAN's mean masses were 8% off for the electrons of 12 semiconductors and 13% off for the holes of nine, which were mostly too light."}, "notes": ["A carrier's mass is the harmonic mean over directions.", "The distance to the next band is the least at one k-point, among the states within 0.1 eV of the edge.", "Values are capped at 50 mₑ. A heavier mass is only rough, and the interpolation's noise can make it far too light.", "Coordinates of k are in the reciprocal axes of the conventional cell.", "The remaining notes are on the crystal's structure and ground state.", "The gap in r²SCAN is typically 20 to 30% too narrow, by our tests."], "values": {"electron_mass_mₑ": 0.26, "electron_masses_by_direction_mₑ": {"in the ab plane": 0.24, "along c": 0.31}, "electron_density_of_states_mass_mₑ": 0.26, "effective_density_of_conduction_states_at_300_K_per_cm3": 3.3e+18, "conduction_bottom_at": "Γ", "distance_to_the_next_conduction_band_eV": 1.01, "hole_mass_mₑ": 1.5, "hole_masses_by_direction_mₑ": {"in the ab plane": 1.0, "along c": "over 50"}, "hole_density_of_states_mass_mₑ": 4.3, "effective_density_of_valence_states_at_300_K_per_cm3": 2.2e+20, "valence_top_at": "zone-boundary point k = (0.5, 0.5, 0)", "distance_to_the_next_valence_band_eV": 0.67}, "structure": {"cell": {"a": 4.511, "c": 9.482}, "sites": [["Mg", "4d", 0, 0.5, 0.25], ["Sn", "2a", 0, 0, 0], ["Si", "2b", 0, 0, 0.5], ["N", "8i", 0.2196, 0.2196, 0.3866]], "relaxed_in": "r²SCAN", "starting_structure": "a calculated one from the Alexandria database"}, "ground_state": {"method": "r²SCAN", "program": "dft", "energy_above_hull_meV_per_atom": 74, "magnetic_order": "none"}, "notes_on_the_results": {"notes": ["Holes, whose edge lies at the zone-boundary point k = (0.5, 0.5, 0): 1.02 mₑ in the ab plane and 2000 along c, with a harmonic mean of 1.53. Their density-of-states mass, with all bands and valleys, is 4.30 mₑ. At the edge's own wavevector, the next band lies 0.72 eV lower. Among the states within 0.1 eV of the edge, that vertical distance falls to about 0.67 eV."]}, "run_times": {"this_property": ["r²SCAN single point with band energies, 5 runs (8 atoms, 5×5×5 k-mesh): from 4 s (bands at 46 k-points) to 8 s (bands at 66 k-points) on 4 vCPUs (AMD EPYC), summing to 32 s.", "r²SCAN single point with band energies, 2 runs (8 atoms, 5×5×5 k-mesh, bands at 320 k-points): 5 to 8 s each on 16 vCPUs (AMD EPYC).", "BoltzTraP2, band interpolation and Boltzmann transport (8 atoms, 2 bands, 460 irreducible k-points): 25 s on 4 vCPUs (AMD EPYC).", "Together these used 7.3 vCPU-minutes."]}}